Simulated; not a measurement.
{"formula": "CeGdSe4S2", "space_group": "Amm2", "property": "plasma frequency and Fermi velocity", "method": {"name": "r²SCAN+rVV10", "program": "The DFT code and BoltzTraP2 26.3.1", "known_error": "In our tests on 28 metals, its plasma frequencies missed the measured ones by 13% in the median and were mostly too high, most of all in the magnets Fe and FeSn, at 1.7 and 2.6 times the measured."}, "notes": ["BoltzTraP2 interpolated the bands from 9720 irreducible k-points. The sums over the Fermi surface are at 300 K, without spin–orbit coupling. The plasma frequency is Drude's, unscreened. All electrons are taken to have one mean free path λ, which isn't calculated. Correlations that make electrons heavier are left out.", "These are the figures of the magnetic order that is given, and can change much with that order.", "Where Ce's 4f states lie at the Fermi level, their correlation can make the real velocity and plasma frequency far lower.", "The remaining notes are on the crystal's structure and ground state.", "r²SCAN leaves the 4f electron of trivalent Ce at the Fermi level, which can make an insulator a metal. A partly filled 4f shell has several states in r²SCAN, and a calculation can end in one that is up to 0.1 eV per atom above the lowest.", "r²SCAN+rVV10 can give a metal moments that are too large, or that the real one lacks, and can choose the wrong order."], "caution": "Some of these results are doubtful; see the notes after them.", "values": {"plasma_frequency_eV": 6.03, "rms_fermi_velocity_1e5_m_per_s": 8.61, "resistivity_times_mean_free_path_1e-16_ohm_m2": 17.6, "lowest_plasma_frequency_eV": null, "highest_plasma_frequency_eV": 7.39, "resistivity_times_mean_free_path_along_best_axis_1e-16_ohm_m2": 11.7, "resistivity_times_mean_free_path_along_worst_axis_1e-16_ohm_m2": null, "spin_polarisation_of_current_percent": -25}, "structure": {"cell": {"a": 3.902, "b": 3.911, "c": 23.746}, "sites": [["Ce", "2a", 0, 0, 0], ["Gd", "2b", 0.5, 0, 0.3481], ["Se", "2a", 0, 0, 0.248], ["Se", "2a", 0, 0, 0.6004], ["Se", "2b", 0.5, 0, 0.1005], ["Se", "2b", 0.5, 0, 0.7482], ["S", "2a", 0, 0, 0.8786], ["S", "2b", 0.5, 0, 0.4693]], "relaxed_in": "r²SCAN+rVV10", "starting_structure": "a calculated one from the Open Quantum Materials Database"}, "ground_state": {"method": "r²SCAN+rVV10", "program": "dft", "energy_above_hull_meV_per_atom": 1, "magnetic_order": "ferromagnetic", "kind_of_order_is_decided_in_this_method": false}, "notes_on_the_results": {"notes": ["The plasma frequency is 7.39 eV along b, 7.37 along a and 0.17 along c, with a root mean square of 6.03.", "The resistivity times λ is 11.7 × 10⁻¹⁶ Ω m² along b, 11.8 along a and 11000 along c, with a harmonic mean of 17.6. A product of over 999 isn't given as a value, since it is only rough, and the k-mesh's noise can make it far too low.", "The mean plasma frequency is 3.69 eV for the majority spin and 4.76 eV for the minority spin, which add in squares. In these sums the two spins have 0.34 and 0.08 states per eV and atom, with root-mean-square velocities of 5.86 and 15.5 × 10⁵ m/s. With one relaxation time, the current's spin polarisation is 25%, in favour of the minority spin.", "The figures for the poorest direction aren't settled, since a plasma frequency differs by 0.15 eV between the two densest k-meshes that were used.", "The remaining notes are on the crystal's structure and ground state.", "The magnetic order is undecided, since the lowest states are too close to rank with confidence."]}, "run_times": {"this_property": ["r²SCAN+rVV10 single point with band energies, 28 runs (8 atoms, 640 k-points, spin-polarised): from 22 s (bands at 212 k-points) to 3.8 min (bands at 747 k-points) on 16 vCPUs, summing to 24 min.", "BoltzTraP2, band interpolation and Boltzmann transport, 4 runs (8 atoms, 9 bands): from 15 s (212 irreducible k-points) to 20 s (1,368 irreducible k-points) on 4 vCPUs (Intel Xeon), summing to 67 s.", "BoltzTraP2, band interpolation and Boltzmann transport, 2 runs (8 atoms, 9 bands): 52 s (3,653 irreducible k-points) and 5.0 min (9,720 irreducible k-points) on 32 vCPUs (Intel Xeon).", "Together these used 9.6 vCPU-hours."]}}